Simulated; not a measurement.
{"formula": "Sr8Pd5Pt", "space_group": "I-4", "property": "electric field gradients and quadrupole couplings", "method": {"name": "r²SCAN", "program": "our DFT code", "known_error": "These runs use's own PAW data, which differ from the ground state's."}, "notes": ["The gradients are for atoms at rest. Vzz is the tensor's principal value of largest size. A coupling is the size of eQVzz/h, for the isotope's tabulated quadrupole moment Q (Stone, IAEA, INDC(NDS)-0833, 2021). A site's number counts its element's sites in the structure's order.", "Spin–orbit coupling is left out, which can move the gradients at and beside Pt. In our tests it moved some heavy elements' by next to nothing, and Bi's in Bi₂Se₃ by over half.", "We haven't compared a gradient at Pt with measurement, so the known error doesn't cover it."], "caution": "Some of these results are doubtful; see the notes after them.", "structure": {"cell": {"a": 9.351, "c": 9.328}, "sites": [["Sr", "8g", 0.0631, 0.3164, 0.9441], ["Sr", "8g", 0.0657, 0.1866, 0.3109], ["Pd", "2a", 0, 0, 0], ["Pd", "8g", 0.1232, 0.2499, 0.628], ["Pt", "2c", 0, 0.5, 0.25]], "relaxed_in": "r²SCAN", "starting_structure": "a calculated one from the Alexandria database"}, "values": {"sites": {"Sr1": {"Vzz_1e21_V_per_m2": -2.36, "asymmetry": 0.26, "isotope": "87Sr", "quadrupole_coupling_size_MHz": 17.4, "highest_NQR_line_MHz": 2.88}, "Sr2": {"Vzz_1e21_V_per_m2": -2.23, "asymmetry": 0.14, "isotope": "87Sr", "quadrupole_coupling_size_MHz": 16.4, "highest_NQR_line_MHz": 2.74}, "Pd1": {"Vzz_1e21_V_per_m2": -3.91, "asymmetry": 0.0, "isotope": "105Pd", "quadrupole_coupling_size_MHz": 62.4, "highest_NQR_line_MHz": 18.7}, "Pd2": {"Vzz_1e21_V_per_m2": -3.38, "asymmetry": 0.02, "isotope": "105Pd", "quadrupole_coupling_size_MHz": 53.9, "highest_NQR_line_MHz": 16.2}, "Pt": {"Vzz_1e21_V_per_m2": -6.91, "asymmetry": 0.0, "Vzz_axis": "along c"}}}, "ground_state": {"method": "r²SCAN", "program": "our DFT code", "energy_above_hull_meV_per_atom": 48, "magnetic_order": "none"}, "notes_on_the_results": {"notes": ["By Löwdin's projections in our DFT code, Pt's d orbitals hold 9.25 electrons, and dxy + dx²−y² − (dxz + dyz)/2 − dz² is −0.02, with z along the axis of Vzz. These counts move charge from anions to cations, so they compare only between sites with like neighbours, and to about 0.03 electron. A positive imbalance makes Vzz more positive, but uneven p orbitals, which aren't counted, often outweigh it.", "The gradient at Pd1, Pd2 and Pt is what is left of large parts that cancel. In our repeats of gradients over 0.3 × 10²¹ V/m² that passed our other checks, our DFT code's and VASP's sizes differed by over a quarter at 3 of 36 sites of Pd.", "At Sr1, Sr2, Pd1 and Pd2, a coarser mesh of k-points may change the gradient by up to a quarter, or by 0.04 × 10²¹ V/m² where it is small."]}, "run_times": {"this_property": ["Our DFT code, r²SCAN single point with electric field gradients (14 atoms, 500 k-points): 1.8 min on 4 vCPUs (Intel Xeon).", "Our DFT code, r²SCAN single point with electric field gradients on a coarser k-mesh as a check (14 atoms, 6×6×6 k-mesh): 44 s on 4 vCPUs (Intel Xeon).", "Our DFT code, r²SCAN single point (14 atoms, 6×6×6 k-mesh): 32 s on 16 vCPUs (AMD EPYC).", "Together these used 19 vCPU-minutes."]}}